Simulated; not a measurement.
{"formula": "RbCu2CrS4", "space_group": "Ama2", "property": "band gap", "method": {"name": "HSE06, without phonons or spin–orbit coupling", "program": "dft", "known_error": "In our tests HSE06 and r²SCAN disagreed on which magnets are half-metals, as on Co₂MnSi and Co₂FeSi, and we have no test of one spin's gap against measurement."}, "notes": ["HSE06 exaggerates a metal's splitting of the spins, and can make a half-metal of one that really has no such gap, or no moments.", "The calculation keeps the crystal's symmetry, so it could miss a gap that needs orbitals or charges to order, or atoms to pair.", "The remaining notes are on the crystal's structure and ground state.", "Without a U, r²SCAN can turn an insulating sulfide or selenide with moments into a metal, as r²SCAN did GaV₄S₈ in our tests, though most such metals had no gap in HSE06 either.", "r²SCAN can give a metal moments that are too large, or that the real one lacks, and can choose the wrong order."], "values": {"band_gap_eV": 0.0, "gap_of_one_spin_eV": 2.85}, "structure": {"cell": {"a": 7.355, "b": 18.321, "c": 5.411}, "sites": [["Rb", "4b", 0.25, 0.1832, 0], ["Cu", "4a", 0, 0, 0.2688], ["Cu", "4b", 0.25, 0.3958, 0.2472], ["Cr", "4b", 0.25, 0.3914, 0.7475], ["S", "4b", 0.25, 0.2987, 0.5084], ["S", "4b", 0.25, 0.491, 0.5194], ["S", "8c", 0.0106, 0.3934, 0.9811]], "relaxed_in": "r²SCAN", "starting_structure": "a calculated one from the Open Quantum Materials Database"}, "ground_state": {"method": "r²SCAN", "program": "dft", "energy_above_hull_meV_per_atom": 31, "band_gap_eV": 0.0, "magnetic_order": "ferromagnetic"}, "notes_on_the_results": {"notes": ["It is a half-metal in HSE06: the minority spin has a gap of 2.85 eV, with the Fermi level about 0.3 eV above the gap's lower edge.", "In r²SCAN it is a half-metal too."]}, "run_times": {"this_property": ["HSE06 single point with band energies (16 atoms, 48 k-points, bands at 3 k-points, spin-polarised): 4.0 min on 16 vCPUs (Intel Xeon).", "HSE06 single point with band energies (16 atoms, 48 k-points, bands at 3 k-points, spin-polarised): 3.1 min on 32 vCPUs (Intel Xeon).", "PBEsol+U single point, 4 runs (16 atoms, 6 k-points, spin-polarised): 13 to 19 s each on 4 vCPUs (Intel Xeon), summing to 67 s.", "PBEsol+U search for the lowest filling of the orbitals (16 atoms, 6 k-points, spin-polarised, light settings): 99 s on 4 vCPUs (Intel Xeon).", "Together these used 2.9 vCPU-hours."]}}